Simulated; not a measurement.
{"formula": "MgPdPt4As", "space_group": "P4/mmm", "property": "electric field gradients and quadrupole couplings", "method": {"name": "r²SCAN", "program": "dft", "known_error": "In our tests on 74 crystals, 83 quadrupole couplings of various elements lay typically 10% from the measured ones, and within 25% four times in five, though small ones can be far off."}, "notes": ["The gradients are for atoms at rest. Vzz is the tensor's principal value of largest size. A coupling is the size of eQVzz/h, for the isotope's tabulated quadrupole moment Q (Stone, IAEA, INDC(NDS)-0833, 2021).", "Spin–orbit coupling is left out, which can move the gradients at and beside Pt. In our tests it moved some heavy elements' by next to nothing, and Bi's in Bi₂Se₃ by over half."], "caution": "Some of these results are doubtful; see the notes after them.", "structure": {"cell": {"a": 3.944, "c": 7.129}, "sites": [["Mg", "1a", 0, 0, 0], ["Pd", "1c", 0.5, 0.5, 0], ["Pt", "4i", 0, 0.5, 0.2802], ["As", "1d", 0.5, 0.5, 0.5]], "relaxed_in": "r²SCAN", "starting_structure": "a calculated one from the Open Quantum Materials Database"}, "values": {"sites": {"Mg": {"Vzz_1e21_V_per_m2": -0.3, "asymmetry": 0.0, "isotope": "25Mg", "quadrupole_coupling_size_MHz": 1.45, "highest_NQR_line_MHz": 0.434}, "Pd": {"Vzz_1e21_V_per_m2": null}, "Pt": {"Vzz_1e21_V_per_m2": null}, "As": {"Vzz_1e21_V_per_m2": 3.64, "asymmetry": 0.0, "Vzz_axis": "along c", "isotope": "75As", "quadrupole_coupling_size_MHz": 27.4, "highest_NQR_line_MHz": 13.7}}}, "ground_state": {"method": "r²SCAN", "program": "dft", "energy_above_hull_meV_per_atom": 7, "magnetic_order": "none"}, "notes_on_the_results": {"notes": ["In 10²¹ V/m², Vzz comes out as −3.84 (asymmetry 0.00) at Pd and +5.32 (asymmetry 0.18) at Pt. That isn't given as a value, since it's what is left of large parts that cancel, on which our codes have disagreed.", "By Löwdin's projections, As's p orbital along the axis of Vzz holds 1.14 electrons, and the two across it 1.20 each on average. These counts move charge from anions to cations, so they compare only between sites with like neighbours, and to about 0.03 electron. In our tests an imbalance of under 0.2 electron followed the gradient poorly.", "At Mg, a coarser mesh of k-points may change the gradient by up to a quarter, or by 0.04 × 10²¹ V/m² where it is small."]}, "run_times": {"this_property": ["r²SCAN single point with electric field gradients (7 atoms, 3,584 k-points): 11 s on 16 vCPUs (AMD EPYC).", "r²SCAN single point with electric field gradients (7 atoms, 1,690 k-points): 22 s on 4 vCPUs (AMD EPYC).", "r²SCAN single point (7 atoms, 810 k-points): 18 s on 4 vCPUs (AMD EPYC).", "Together these used 5.6 vCPU-minutes."]}}